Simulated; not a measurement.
{"formula": "MgSO4", "space_group": "Pnma", "property": "point defect", "of": {"defect": "Li on Mg's site"}, "method": {"name": "DD-RSH-CAM supercell at one k-point, with the atoms held where r²SCAN left them after a search in PBEsol, and corrected for its size", "program": "VASP 6.6.1, with our DFT code for the band gap and the permittivities, and pydefect 0.10.1 for the correction", "known_error": "Four deep acceptors' levels were 0.4 to 1.2 eV deeper than measured."}, "notes": ["Charges from +1 to −1 were calculated, in a supercell of 96 atoms whose images lie 10.9 Å apart. There, at one mean-value k-point, away from Γ, VASP relaxed eight defect structures with PBEsol, and then, with r²SCAN, the best at each charge that the defect held. A relaxation stops, often at its first step in the second functional, once it is predicted to gain under 4 meV more in the first or 8 meV in the second, and that gain is counted. One that runs out of steps may have up to 50 meV left. The size correction (after Kumagai and Oba) uses a static permittivity of 6.6 to 9.5 by axis.", "Only the nearest neighbours are listed, so longer bonds may be left out.", "In our tests on nine oxides of Zn, Cd or main-group metals, DD-RSH-CAM's gap was always wider than the measured one, by 0.7 eV on average. So this gap may be too wide, and levels may lie nearer one edge or both than is given.", "The remaining notes are on the crystal's structure and ground state.", "The gap in r²SCAN is typically 20 to 30% too narrow, by our tests."], "caution": "Some of these results are doubtful; see the notes after them.", "structure": {"cell": {"a": 8.611, "b": 6.66, "c": 4.756}, "sites": [["Mg", "4a", 0, 0, 0], ["S", "4c", 0.1788, 0.25, 0.476], ["O", "4c", 0.1244, 0.25, 0.7728], ["O", "4c", 0.3529, 0.25, 0.4613], ["O", "8d", 0.1249, 0.0674, 0.3367]], "relaxed_in": "r²SCAN", "starting_structure": "a measured one from the Crystallography Open Database"}, "values": {"host_band_gap_eV": 10.84, "stable_charges": [0, -1], "further_charges_may_be_stable": true, "transition_levels": [{"charges": "0/-1", "above_valence_band_eV": 2.74, "below_conduction_band_eV": 8.1}]}, "ground_state": {"method": "r²SCAN", "program": "our DFT code", "energy_above_hull_meV_per_atom": 5, "magnetic_order": "none"}, "notes_on_the_results": {"notes": ["VASP then ran DD-RSH-CAM on three of the defect's structures and on the perfect cell, with the atoms held. Those are the states that were stable in r²SCAN or might become so, and the hybrid hasn't tested any other charge. The valence-band top is the perfect cell's highest level, moved by r²SCAN's step from its k-point to the true top, and the gap of 10.8 eV is DD-RSH-CAM's by our DFT code. DD-RSH-CAM's share of exact exchange falls from 100% at short range to 40% at long range, which is the inverse of the crystal's electronic permittivity, and is half way between at 0.3 Å.", "As the Fermi level rises through the gap, the defect's charge goes from 0 to −1. (0/−1) lies 2.74 eV above the valence-band top and 8.10 eV below the conduction-band bottom. No positive state was found to be stable in the gap (but no starting structure put a second hole into the first one's distortion).", "Counting from the valence-band top, the study from r²SCAN's energies, in HSE06's gap of 7.8 eV, has (0/−1) at 1.85 eV. That puts (0/−1) 5.99 eV below HSE06's conduction-band bottom. That study's energy at a charge of 0 isn't plain r²SCAN's, whose self-interaction tends to spread a carrier. The trapped hole's energy is taken from its orbital, as calculated in the same structure without that carrier.", "At a charge of −1, it has 6 O at 1.96 to 2.40 Å, where Mg had 6 O at 1.98 to 2.26 Å. At a charge of 0, with one unpaired electron and 78% of the atoms' spin on one O, it has 6 O at 1.87 to 2.40 Å, where Mg had 6 O at 1.98 to 2.26 Å.", "At a charge of 0, DD-RSH-CAM leaves a force of 2.1 eV/Å, net of any in the perfect cell, on an atom, so that state might gain up to some tenths of an eV by relaxing. With self-interaction taken out, the study in r²SCAN traps a hole 1.85 eV from the valence-band top, at a charge of 0. Methods can differ by half an eV or more on such a carrier, even on one structure.", "The remaining notes are on the crystal's structure and ground state.", "The crystal lies 5 meV per atom above another structure of this formula, a measured one (COD 2300128) in space group Cmcm."]}, "run_times": {"this_property": ["Our DFT code, r²SCAN DFPT permittivity and Born charges with their ground state (24 atoms, 36 k-points, further k-points of its own for the field's response): 38 s on 16 vCPUs (AMD EPYC).", "Our DFT code, RPA@r²SCAN dielectric matrix at one q-point with its ground state (24 atoms, 2 k-points, 1,138 empty bands, 150 eV screening cutoff): 45 s on 16 vCPUs (Intel Xeon).", "Our DFT code, DD-RSH-CAM single point (24 atoms, 24 k-points): 45 s on 16 vCPUs (Intel Xeon).", "Our DFT code, DD-RSH-CAM's screened stand-in single point with band energies (24 atoms, 24 k-points, bands at 2 k-points): 76 s on 16 vCPUs (Intel Xeon).", "Our DFT code, r²SCAN single point (24 atoms, 36 k-points): 7 s on 4 vCPUs (Intel Xeon).", "Our DFT code, HSE06 single point with band energies (24 atoms, 24 k-points, bands at 2 k-points): 49 s on 16 vCPUs (Intel Xeon).", "Our DFT code, r²SCAN single point with band energies (24 atoms, 90 k-points, bands at 4 k-points): 18 s on 4 vCPUs (Intel Xeon).", "Our DFT code, r²SCAN DFPT Γ-point phonons, permittivity and Born charges with their ground state (24 atoms, 36 k-points, further k-points of its own for the field's response): 1.9 min on 4 vCPUs (Intel Xeon 6975P-C).", "pydefect, finite-size charge corrections, 19 runs: 2 to 3 s each on 4 vCPUs (AMD EPYC), summing to 44 s.", "Its runs, timed or not, include those on the perfect crystal, and the semilocal search for the defect's structures."]}}